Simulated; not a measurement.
{"material": "amorphous BNbO₄ on Si", "family": "amorphous insulators on silicon, germanium and other cubic channels", "design": {"channel": "Si", "host": "B", "guest": "Nb", "share": 0.5, "nitrogen": 0}, "what": "one periodic stack of amorphous BNbO₄ and Si(001), with two interfaces", "formula": "Nb20B20O96Si88", "method": "A stack is periodic, with two abrupt interfaces on Si(001), and has no native oxide, interlayer, hydrogen or fixed charge. The insulator has just enough extra anions to take the electrons of the faces' cut bonds. The insulator was melted and quenched between the faces by the learned potential PET-MAD, with every mass set to 25 u, under restraints that keep the channel whole, its back bonds free of anions, the anions apart and the film unpolarised. Then r²SCAN relaxed it for up to about eight steps at one k-point, with the channel's inner planes held, and lined up the two sides by the potentials at their atoms. The insulator's edges are medians over 6 cells of the glass alone, which PET-MAD quenched and r²SCAN relaxed. They are from PBE0 with 1/ε∞ of exact exchange, in one snapshot of PET-MAD's zero-point and 300 K vibrations. The channel's edges are HSE06's at r²SCAN's lattice, with the valence edge raised as spin–orbit coupling raises r²SCAN's. The code is our DFT code, but for the channel's lattice and spin–orbit shift and the glass's ε∞, which are VASP's.", "check_against_measurements": {"summary": "This method failed its check, against internal photoemission from one group on 12 channels and photoemission from seven groups on silicon. Between channels, a change in the insulator's conduction edge over the channel's valence edge was 0.68 eV off (root mean square), where 0.5 was allowed and predicting no change gives 0.70. A change of insulator was 0.69 eV off for electrons, against 0.64, and 0.87 for holes, against 0.92. Without silica, both were about twice as far off as predicting no change. Against internal photoemission, the conduction edges of insulators other than silica lay 0.5 eV too low on silicon, on average, and 0.5 eV too high on germanium. Barriers for holes were 0.7 eV too high on average, and Al₂O₃'s and HfO₂'s on silicon 0.9 to 2.3 eV too high. Nine of the alloy channels weren't compared, SiGe among them. The channel's gap, which the barrier for electrons subtracts, is unchecked, as are the density, the permittivity and the bonds.", "properties": {}}, "caveats": ["The potential feels no long-range field, and it sets where the ions near the interface end up, and so the interface's dipole. Melting eight pairs again in r²SCAN moved their mean barriers by up to 0.7 eV, and the standard errors leave that out.", "A stack has a gap if r²SCAN gives it over 0.3 eV at its one k-point. The others are averaged in, and the mean is unsound if they are the majority.", "By our own rule, a cell is partly crystallised if its cations' strongest Bragg peak is over half a perfect crystal's. Glassy ones have 0.15 to 0.4 of it, and some lie between.", "The hybrid's gaps of these glasses can miss those of real films by about 2 eV either way. Silica's is 9.9 eV against a measured 8.9 (Afanas'ev and Stesmans, 2000)."], "this_stack": {"electron_barrier_ev": 0.761, "hole_barrier_ev": 4.136, "r2scan_gap_at_one_k_point_ev": 0.577}, "mean_of_all_stacks": {"electron_barrier_ev": 0.544, "hole_barrier_ev": 4.355, "percent_with_a_gap": 50.0}, "partly_crystallised": false, "strongest_bragg_peak_of_the_cations": 0.197, "mean_atom_of_the_channel_faces": {"bonds_to_insulator_anions": 2.0, "bonds_to_insulator_cations": 0.0, "bonds_along_the_face": 0.0, "share_with_under_four_bonds": 0.0}, "largest_force_left_ev_angstrom": 0.425, "quench_ps": 14.1, "structure_from_learned_potential": {"lattice_angstrom": [[10.88, 0.0, 0.0], [0.0, 10.88, 0.0], [0.0, 0.0, 33.859]], "sites_fractional": [["Si", 0.9756, 0.9789, 0.4003], ["Si", 0.2419, 0.2789, 0.4065], ["Si", 0.0158, 0.5448, 0.3994], ["Si", 0.2359, 0.732, 0.4012], ["Si", 0.5192, 0.0236, 0.407], ["Si", 0.7379, 0.2167, 0.4016], ["Si", 0.4644, 0.4689, 0.4064], ["Si", 0.7835, 0.7664, 0.3969], ["Si", 0.1162, 0.385, 0.3623], ["Si", 0.3682, 0.1313, 0.3678], ["Si", 0.1277, 0.8763, 0.3625], ["Si", 0.3721, 0.6157, 0.3626], ["Si", 0.6231, 0.3715, 0.3671], ["Si", 0.8702, 0.1155, 0.3581], ["Si", 0.6205, 0.8747, 0.3652], ["Si", 0.8826, 0.6352, 0.354], ["Si", 0.9977, 0.2505, 0.3221], ["Si", 0.253, 0.0043, 0.3236], ["Si", 0.0093, 0.7595, 0.3183], ["Si", 0.2475, 0.4983, 0.3209], ["Si", 0.4977, 0.2501, 0.324], ["Si", 0.7426, 0.9922, 0.3205], ["Si", 0.4986, 0.7471, 0.3237], ["Si", 0.7467, 0.497, 0.3229], ["Si", 0.125, 0.125, 0.2812], ["Si", 0.375, 0.375, 0.2812], ["Si", 0.125, 0.625, 0.2812], ["Si", 0.375, 0.875, 0.2812], ["Si", 0.625, 0.125, 0.2812], ["Si", 0.875, 0.375, 0.2812], ["Si", 0.625, 0.625, 0.2812], ["Si", 0.875, 0.875, 0.2812], ["Si", 0.0, 0.0, 0.241], ["Si", 0.25, 0.25, 0.241], ["Si", 0.0, 0.5, 0.241], ["Si", 0.25, 0.75, 0.241], ["Si", 0.5, 0.0, 0.241], ["Si", 0.75, 0.25, 0.241], ["Si", 0.5, 0.5, 0.241], ["Si", 0.75, 0.75, 0.241], ["Si", 0.125, 0.375, 0.2008], ["Si", 0.375, 0.125, 0.2008], ["Si", 0.125, 0.875, 0.2008], ["Si", 0.375, 0.625, 0.2008], ["Si", 0.625, 0.375, 0.2008], ["Si", 0.875, 0.125, 0.2008], ["Si", 0.625, 0.875, 0.2008], ["Si", 0.875, 0.625, 0.2008], ["Si", 0.0, 0.25, 0.1607], ["Si", 0.25, 0.0, 0.1607], ["Si", 0.0, 0.75, 0.1607], ["Si", 0.25, 0.5, 0.1607], ["Si", 0.5, 0.25, 0.1607], ["Si", 0.75, 0.0, 0.1607], ["Si", 0.5, 0.75, 0.1607], ["Si", 0.75, 0.5, 0.1607], ["Si", 0.125, 0.125, 0.1205], ["Si", 0.375, 0.375, 0.1205], ["Si", 0.125, 0.625, 0.1205], ["Si", 0.375, 0.875, 0.1205], ["Si", 0.625, 0.125, 0.1205], ["Si", 0.875, 0.375, 0.1205], ["Si", 0.625, 0.625, 0.1205], ["Si", 0.875, 0.875, 0.1205], ["Si", 0.9953, 0.0069, 0.0817], ["Si", 0.2509, 0.2472, 0.0814], ["Si", 0.002, 0.4987, 0.0805], ["Si", 0.2472, 0.7501, 0.0809], ["Si", 0.5035, 0.9969, 0.0793], ["Si", 0.7455, 0.2535, 0.0795], ["Si", 0.4997, 0.5053, 0.0792], ["Si", 0.7444, 0.7483, 0.0811], ["Si", 0.1228, 0.3653, 0.0413], ["Si", 0.3787, 0.1283, 0.0413], ["Si", 0.1229, 0.8833, 0.0441], ["Si", 0.3655, 0.624, 0.0391], ["Si", 0.631, 0.3888, 0.0382], ["Si", 0.8642, 0.1198, 0.0402], ["Si", 0.6177, 0.8594, 0.0379], ["Si", 0.8712, 0.6244, 0.0431], ["Si", 0.9766, 0.2606, 0.0025], ["Si", 0.2643, 0.9864, 0.0043], ["Si", 0.9768, 0.7742, 0.0091], ["Si", 0.2648, 0.4701, 0.0024], ["Si", 0.4834, 0.2788, 0.0043], ["Si", 0.7643, 0.9656, 0.0017], ["Si", 0.4599, 0.7655, 0.9961], ["Si", 0.7867, 0.4867, 0.9963], ["O", 0.6354, 0.5328, 0.8835], ["O", 0.0157, 0.0477, 0.4405], ["O", 0.2072, 0.0278, 0.9614], ["O", 0.2278, 0.7731, 0.916], ["Nb", 0.2323, 0.5764, 0.6987], ["B", 0.9567, 0.4013, 0.8568], ["B", 0.1951, 0.4455, 0.9213], ["Nb", 0.1004, 0.6273, 0.5951], ["O", 0.7877, 0.0208, 0.8981], ["O", 0.9369, 0.5682, 0.6105], ["O", 0.574, 0.6809, 0.5732], ["Nb", 0.6952, 0.8783, 0.8797], ["O", 0.106, 0.1691, 0.5569], ["O", 0.8772, 0.9505, 0.5777], ["O", 0.5179, 0.8103, 0.768], ["O", 0.1266, 0.6344, 0.4159], ["Nb", 0.079, 0.2714, 0.6765], ["B", 0.2903, 0.3233, 0.8722], ["O", 0.0906, 0.9842, 0.5195], ["O", 0.7315, 0.7626, 0.9199], ["O", 0.8288, 0.2251, 0.7946], ["O", 0.4102, 0.3504, 0.8686], ["O", 0.4023, 0.4636, 0.798], ["O", 0.3351, 0.8238, 0.8473], ["O", 0.7801, 0.194, 0.9365], ["Nb", 0.9307, 0.1616, 0.9127], ["O", 0.7454, 0.7547, 0.6087], ["O", 0.7621, 0.7333, 0.8491], ["O", 0.8564, 0.9811, 0.6619], ["O", 0.3595, 0.5073, 0.7312], ["B", 0.2797, 0.0666, 0.9307], ["O", 0.6139, 0.6385, 0.4986], ["O", 0.9282, 0.0034, 0.7455], ["O", 0.3746, 0.375, 0.992], ["O", 0.0396, 0.7942, 0.6158], ["O", 0.248, 0.0469, 0.8925], ["O", 0.5903, 0.6124, 0.8097], ["O", 0.3558, 0.3713, 0.42], ["O", 0.654, 0.9127, 0.8246], ["O", 0.3206, 0.7973, 0.4332], ["O", 0.3365, 0.7233, 0.6894], ["O", 0.9508, 0.2742, 0.7175], ["B", 0.1676, 0.9076, 0.4956], ["O", 0.7244, 0.5402, 0.5938], ["O", 0.0363, 0.3955, 0.8259], ["O", 0.1338, 0.4559, 0.573], ["O", 0.0292, 0.0326, 0.8913], ["Nb", 0.0937, 0.6691, 0.9229], ["O", 0.8694, 0.3934, 0.5744], ["O", 0.7235, 0.4856, 0.464], ["O", 0.6923, 0.0101, 0.9629], ["O", 0.1207, 0.6363, 0.7284], ["O", 0.8427, 0.2556, 0.4356], ["Nb", 0.9798, 0.2084, 0.4659], ["O", 0.0185, 0.2032, 0.9591], ["O", 0.5295, 0.092, 0.7562], ["O", 0.7675, 0.4559, 0.7553], ["B", 0.3445, 0.8407, 0.6799], ["O", 0.5295, 0.8633, 0.8915], ["O", 0.1781, 0.5972, 0.6416], ["O", 0.8826, 0.4933, 0.8673], ["O", 0.7106, 0.1853, 0.7307], ["O", 0.3863, 0.1234, 0.9394], ["Nb", 0.883, 0.8402, 0.6288], ["O", 0.5132, 0.5277, 0.4479], ["O", 0.921, 0.8029, 0.5033], ["O", 0.2406, 0.336, 0.9105], ["Nb", 0.0303, 0.326, 0.5677], ["B", 0.0319, 0.7445, 0.5122], ["B", 0.6802, 0.6574, 0.5925], ["O", 0.9237, 0.5133, 0.437], ["B", 0.8078, 0.5565, 0.445], ["O", 0.5885, 0.1067, 0.9103], ["O", 0.0357, 0.6612, 0.5406], ["O", 0.0885, 0.2116, 0.7915], ["B", 0.6364, 0.0878, 0.7335], ["O", 0.2204, 0.282, 0.8414], ["O", 0.4759, 0.8934, 0.5658], ["Nb", 0.8258, 0.9025, 0.7134], ["O", 0.7639, 0.6711, 0.4339], ["O", 0.9577, 0.7106, 0.8986], ["O", 0.4611, 0.9653, 0.4461], ["O", 0.2519, 0.7247, 0.5758], ["O", 0.8803, 0.8737, 0.9901], ["O", 0.4613, 0.7159, 0.9509], ["O", 0.8748, 0.8741, 0.4137], ["O", 0.1562, 0.1381, 0.6888], ["Nb", 0.8563, 0.9481, 0.5243], ["B", 0.1438, 0.0558, 0.5492], ["O", 0.6312, 0.1224, 0.4189], ["O", 0.2074, 0.5043, 0.9578], ["Nb", 0.3958, 0.7495, 0.8966], ["B", 0.7057, 0.0865, 0.9285], ["Nb", 0.5607, 0.7835, 0.5259], ["O", 0.5215, 0.3716, 0.7482], ["O", 0.1344, 0.7873, 0.4925], ["B", 0.2637, 0.9037, 0.8279], ["O", 0.4296, 0.8077, 0.4939], ["B", 0.3675, 0.8827, 0.462], ["B", 0.5065, 0.1551, 0.9359], ["O", 0.368, 0.8833, 0.9945], ["O", 0.998, 0.314, 0.5081], ["Nb", 0.5117, 0.4709, 0.8412], ["O", 0.3614, 0.9316, 0.7084], ["O", 0.2341, 0.005, 0.5718], ["O", 0.9527, 0.2923, 0.8799], ["O", 0.1402, 0.2536, 0.4418], ["Nb", 0.9452, 0.1737, 0.7612], ["O", 0.8869, 0.3762, 0.9931], ["O", 0.2708, 0.9551, 0.4809], ["O", 0.6255, 0.3592, 0.8227], ["Nb", 0.669, 0.7575, 0.7975], ["B", 0.4261, 0.4478, 0.758], ["Nb", 0.4319, 0.9477, 0.7572], ["O", 0.3024, 0.9579, 0.7932], ["B", 0.1406, 0.0044, 0.8756], ["Nb", 0.6819, 0.3312, 0.7678], ["O", 0.8772, 0.1018, 0.5018], ["B", 0.116, 0.298, 0.8199], ["O", 0.1493, 0.939, 0.8417], ["O", 0.1775, 0.403, 0.6883], ["O", 0.6888, 0.8998, 0.5181], ["Nb", 0.3259, 0.8698, 0.5881], ["O", 0.87, 0.7668, 0.6821], ["O", 0.6636, 0.9734, 0.7172], ["O", 0.0285, 0.2749, 0.6224], ["B", 0.844, 0.5019, 0.5934], ["O", 0.7788, 0.7818, 0.7561], ["O", 0.1263, 0.5155, 0.8961], ["O", 0.55, 0.2346, 0.964], ["O", 0.4076, 0.5994, 0.8763], ["O", 0.7799, 0.5394, 0.9514], ["O", 0.3425, 0.8862, 0.6424], ["B", 0.6145, 0.5512, 0.4703], ["O", 0.0498, 0.6933, 0.9759], ["Nb", 0.7774, 0.6043, 0.8978]]}, "structure_after_r2scan": {"lattice_angstrom": [[10.88, 0.0, 0.0], [0.0, 10.88, 0.0], [0.0, 0.0, 33.859]], "sites_fractional": [["Si", 0.9764, 0.9753, 0.3974], ["Si", 0.2461, 0.2775, 0.4045], ["Si", 0.0153, 0.5461, 0.3991], ["Si", 0.234, 0.7319, 0.3988], ["Si", 0.5282, 0.0199, 0.4044], ["Si", 0.7455, 0.2133, 0.4014], ["Si", 0.4665, 0.4672, 0.4051], ["Si", 0.7824, 0.7657, 0.3948], ["Si", 0.1163, 0.3854, 0.3626], ["Si", 0.3711, 0.1282, 0.368], ["Si", 0.1283, 0.8751, 0.3606], ["Si", 0.3735, 0.6146, 0.3623], ["Si", 0.6276, 0.3697, 0.3679], ["Si", 0.8736, 0.116, 0.3569], ["Si", 0.6228, 0.8734, 0.3628], ["Si", 0.8827, 0.6328, 0.3533], ["Si", 0.9998, 0.2519, 0.3216], ["Si", 0.2544, 0.0046, 0.3229], ["Si", 0.008, 0.7584, 0.3175], ["Si", 0.2473, 0.4983, 0.3206], ["Si", 0.4991, 0.2496, 0.3242], ["Si", 0.7447, 0.9929, 0.3195], ["Si", 0.4978, 0.7464, 0.3227], ["Si", 0.7464, 0.4957, 0.3225], ["Si", 0.125, 0.125, 0.2812], ["Si", 0.375, 0.375, 0.2812], ["Si", 0.125, 0.625, 0.2812], ["Si", 0.375, 0.875, 0.2812], ["Si", 0.625, 0.125, 0.2812], ["Si", 0.875, 0.375, 0.2812], ["Si", 0.625, 0.625, 0.2812], ["Si", 0.875, 0.875, 0.2812], ["Si", 0.0, 0.0, 0.241], ["Si", 0.25, 0.25, 0.241], ["Si", 0.0, 0.5, 0.241], ["Si", 0.25, 0.75, 0.241], ["Si", 0.5, 0.0, 0.241], ["Si", 0.75, 0.25, 0.241], ["Si", 0.5, 0.5, 0.241], ["Si", 0.75, 0.75, 0.241], ["Si", 0.125, 0.375, 0.2008], ["Si", 0.375, 0.125, 0.2008], ["Si", 0.125, 0.875, 0.2008], ["Si", 0.375, 0.625, 0.2008], ["Si", 0.625, 0.375, 0.2008], ["Si", 0.875, 0.125, 0.2008], ["Si", 0.625, 0.875, 0.2008], ["Si", 0.875, 0.625, 0.2008], ["Si", 0.0, 0.25, 0.1607], ["Si", 0.25, 0.0, 0.1607], ["Si", 0.0, 0.75, 0.1607], ["Si", 0.25, 0.5, 0.1607], ["Si", 0.5, 0.25, 0.1607], ["Si", 0.75, 0.0, 0.1607], ["Si", 0.5, 0.75, 0.1607], ["Si", 0.75, 0.5, 0.1607], ["Si", 0.125, 0.125, 0.1205], ["Si", 0.375, 0.375, 0.1205], ["Si", 0.125, 0.625, 0.1205], ["Si", 0.375, 0.875, 0.1205], ["Si", 0.625, 0.125, 0.1205], ["Si", 0.875, 0.375, 0.1205], ["Si", 0.625, 0.625, 0.1205], ["Si", 0.875, 0.875, 0.1205], ["Si", 0.9974, 0.0052, 0.0815], ["Si", 0.2531, 0.2456, 0.0813], ["Si", 0.0025, 0.4983, 0.0805], ["Si", 0.2494, 0.7488, 0.0806], ["Si", 0.5053, 0.9951, 0.0791], ["Si", 0.748, 0.2517, 0.0794], ["Si", 0.5015, 0.5039, 0.079], ["Si", 0.7462, 0.7466, 0.0805], ["Si", 0.1256, 0.3658, 0.0414], ["Si", 0.3817, 0.1267, 0.0409], ["Si", 0.1262, 0.8828, 0.0436], ["Si", 0.3686, 0.6234, 0.038], ["Si", 0.6342, 0.3872, 0.0378], ["Si", 0.867, 0.1183, 0.0396], ["Si", 0.6213, 0.8596, 0.0367], ["Si", 0.8746, 0.6241, 0.0419], ["Si", 0.9806, 0.2604, 0.0032], ["Si", 0.2698, 0.9837, 0.0039], ["Si", 0.9833, 0.7726, 0.0081], ["Si", 0.2691, 0.4665, 0.0022], ["Si", 0.4868, 0.2771, 0.0039], ["Si", 0.7711, 0.9632, 0.0006], ["Si", 0.4646, 0.764, 0.995], ["Si", 0.7907, 0.4835, 0.9961], ["O", 0.6549, 0.5254, 0.8784], ["O", 0.0202, 0.0378, 0.4387], ["O", 0.2135, 0.0264, 0.9607], ["O", 0.2395, 0.7628, 0.9136], ["Nb", 0.2427, 0.5627, 0.6907], ["B", 0.974, 0.3917, 0.8572], ["B", 0.212, 0.439, 0.9196], ["Nb", 0.11, 0.6514, 0.59], ["O", 0.7993, 0.0223, 0.897], ["O", 0.919, 0.6332, 0.6007], ["O", 0.5494, 0.703, 0.5741], ["Nb", 0.7119, 0.8759, 0.8796], ["O", 0.147, 0.2119, 0.5609], ["O", 0.8693, 0.9338, 0.5744], ["O", 0.5352, 0.8125, 0.7707], ["O", 0.1248, 0.6377, 0.4156], ["Nb", 0.0878, 0.2646, 0.6663], ["B", 0.3115, 0.324, 0.8697], ["O", 0.1221, 0.0636, 0.5094], ["O", 0.7467, 0.7578, 0.9189], ["O", 0.8383, 0.2075, 0.7855], ["O", 0.4303, 0.3519, 0.8629], ["O", 0.4262, 0.4719, 0.7918], ["O", 0.3468, 0.8305, 0.8471], ["O", 0.7913, 0.1944, 0.9357], ["Nb", 0.9433, 0.1566, 0.9142], ["O", 0.7199, 0.7719, 0.612], ["O", 0.7786, 0.728, 0.8489], ["O", 0.8694, 0.9664, 0.6586], ["O", 0.3737, 0.5059, 0.7245], ["B", 0.2878, 0.0648, 0.9305], ["O", 0.6021, 0.6411, 0.4986], ["O", 0.9521, 0.9898, 0.741], ["O", 0.3779, 0.3717, 0.9902], ["O", 0.0537, 0.8109, 0.6132], ["O", 0.2539, 0.051, 0.8921], ["O", 0.6188, 0.6078, 0.8051], ["O", 0.3584, 0.3698, 0.419], ["O", 0.683, 0.9124, 0.824], ["O", 0.312, 0.8041, 0.431], ["O", 0.343, 0.7057, 0.6729], ["O", 0.9831, 0.2465, 0.7139], ["B", 0.1853, 0.9634, 0.4905], ["O", 0.7135, 0.5676, 0.5865], ["O", 0.0473, 0.386, 0.8245], ["O", 0.1305, 0.481, 0.5667], ["O", 0.0362, 0.0206, 0.8936], ["Nb", 0.1097, 0.6573, 0.9236], ["O", 0.8793, 0.4416, 0.5688], ["O", 0.7218, 0.4923, 0.4647], ["O", 0.702, 0.0079, 0.9609], ["O", 0.135, 0.6207, 0.722], ["O", 0.8544, 0.2442, 0.4357], ["Nb", 0.9931, 0.194, 0.4658], ["O", 0.029, 0.2022, 0.9602], ["O", 0.5308, 0.0749, 0.7457], ["O", 0.7877, 0.4347, 0.7434], ["B", 0.3523, 0.8269, 0.6747], ["O", 0.5457, 0.862, 0.8892], ["O", 0.1598, 0.5892, 0.637], ["O", 0.8986, 0.4818, 0.8685], ["O", 0.7087, 0.1751, 0.721], ["O", 0.3983, 0.1132, 0.9386], ["Nb", 0.8854, 0.8238, 0.6249], ["O", 0.5114, 0.5294, 0.4467], ["O", 0.9328, 0.8262, 0.4983], ["O", 0.2701, 0.3354, 0.909], ["Nb", 0.0295, 0.3496, 0.5637], ["B", 0.0484, 0.7841, 0.5103], ["B", 0.6602, 0.6803, 0.592], ["O", 0.9213, 0.5175, 0.4367], ["B", 0.8057, 0.5614, 0.4446], ["O", 0.599, 0.1091, 0.9093], ["O", 0.0571, 0.6894, 0.5347], ["O", 0.1056, 0.2004, 0.792], ["B", 0.6426, 0.0725, 0.7252], ["O", 0.2369, 0.2826, 0.8402], ["O", 0.4605, 0.9201, 0.5609], ["Nb", 0.8435, 0.8897, 0.7098], ["O", 0.7601, 0.6751, 0.433], ["O", 0.9717, 0.6937, 0.8988], ["O", 0.4812, 0.945, 0.4425], ["O", 0.2667, 0.7361, 0.5781], ["O", 0.8869, 0.8715, 0.9881], ["O", 0.4711, 0.7147, 0.9492], ["O", 0.8734, 0.8738, 0.4111], ["O", 0.1689, 0.1298, 0.6629], ["Nb", 0.8347, 0.9446, 0.5219], ["B", 0.1609, 0.0985, 0.5472], ["O", 0.6387, 0.118, 0.4181], ["O", 0.212, 0.4979, 0.9567], ["Nb", 0.4108, 0.7477, 0.8947], ["B", 0.7157, 0.0876, 0.9274], ["Nb", 0.5406, 0.7847, 0.5233], ["O", 0.5361, 0.3711, 0.7416], ["O", 0.1485, 0.8466, 0.4973], ["B", 0.2734, 0.9095, 0.8285], ["O", 0.4071, 0.811, 0.4932], ["B", 0.3697, 0.8892, 0.4573], ["B", 0.516, 0.1525, 0.9356], ["O", 0.3715, 0.8809, 0.9914], ["O", 0.9962, 0.3044, 0.5088], ["Nb", 0.5357, 0.4677, 0.8356], ["O", 0.3549, 0.8879, 0.7109], ["O", 0.2119, 0.0084, 0.5702], ["O", 0.9761, 0.2821, 0.8797], ["O", 0.1434, 0.2507, 0.4401], ["Nb", 0.9705, 0.1565, 0.7592], ["O", 0.8926, 0.375, 0.9908], ["O", 0.288, 0.9872, 0.4707], ["O", 0.6428, 0.3557, 0.814], ["Nb", 0.6938, 0.7561, 0.7969], ["B", 0.4438, 0.4512, 0.7518], ["Nb", 0.4346, 0.9345, 0.7561], ["O", 0.3118, 0.9631, 0.7932], ["B", 0.1473, 0.0029, 0.8765], ["Nb", 0.6948, 0.3186, 0.7585], ["O", 0.8721, 0.0939, 0.5016], ["B", 0.1305, 0.2913, 0.8196], ["O", 0.1577, 0.9417, 0.8416], ["O", 0.1971, 0.3875, 0.6795], ["O", 0.6705, 0.8947, 0.5128], ["Nb", 0.3241, 0.892, 0.5885], ["O", 0.8781, 0.7513, 0.6787], ["O", 0.6808, 0.9578, 0.7124], ["O", 0.005, 0.2967, 0.6179], ["B", 0.8376, 0.5465, 0.5859], ["O", 0.8006, 0.7763, 0.7551], ["O", 0.1443, 0.5067, 0.8938], ["O", 0.5552, 0.2341, 0.9635], ["O", 0.4316, 0.6048, 0.8707], ["O", 0.7822, 0.5348, 0.9504], ["O", 0.3633, 0.9032, 0.6426], ["B", 0.6106, 0.554, 0.4697], ["O", 0.0618, 0.6921, 0.9757], ["Nb", 0.7932, 0.5976, 0.8972]]}, "definitions": "The barrier for holes is the channel's valence edge less the insulator's, and that for electrons is the insulator's conduction edge less the channel's. By our own rule, the glass's valence edge passes over one filled level for every 20 anions, which in oxides usually puts it 0.2 to 0.7 eV under the highest, and with nitrogen can put it further. Its conduction edge passes over up to as many empty levels that are spread over fewer than ten atoms.", "run_times": ["r²SCAN and HSE06 on the channel's crystal in our DFT code (8 atoms): 26 s on 16 vCPUs (Intel Xeon).", "melt, quench and vibrations of the glass with PET-MAD, 6 runs (108 atoms): 1,906 to 2,306 s each on 4 vCPUs (AMD EPYC).", "r²SCAN relaxation of the glass in our DFT code, 6 runs (108 atoms): 277 to 721 s each on 16 vCPUs (AMD EPYC, Intel Xeon).", "levels of the glass in our DFT code, once with HSE06 and twice with dielectric-dependent PBE0, 6 runs (108 atoms): 418 to 646 s each on 16 vCPUs (AMD EPYC, Intel Xeon).", "melt and quench of the insulator on the channel with PET-MAD, 10 runs (224 atoms): 628 to 1,388 s each on 16 vCPUs (AMD EPYC, Intel Xeon).", "r²SCAN relaxation of the stack in our DFT code, 10 runs (224 atoms): 188 to 330 s each on 16 vCPUs (Intel Xeon)."]}